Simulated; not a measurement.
{"formula": "CrMnFeGa", "space_group": "F-43m", "property": "optical response and colour of a metal", "method": {"name": "r²SCAN", "program": "dft", "known_error": "In our tests on 21 metals, its reflectance near 633 nm missed the measured one by 4 percentage points in the median, but by 19 to 28 in copper, TiN and AuAl₂, and in an earlier test by 38 in VN."}, "notes": ["The spectrum is that of independent particles, without local fields or spin–orbit coupling. The free electrons' damping isn't calculated, but taken as 0.1 eV. The transitions between bands are smeared by 0.1 eV, and their lifetimes, which would smooth peaks and dips, are left out.", "A reflectance is a flat surface's at normal incidence, and the colour is that of its mirror reflection in daylight. They and ε are means over polarisations. The film is free-standing and has that mean ε, and the sunlight is AM1.5G. The sphere is far smaller than the wavelength, and a value for a range is a mean over photon energy. The dip is the lowest clear local minimum from 390 to 750 nm, and its place is only rough.", "These are the figures of the magnetic order that is given, and can change much with that order. The plasma energy and colour can be far off if the moments are false.", "The lowest plasmon is taken as the first energy at which ε₁ rises through zero with an ε₂ under 2, or under 5 if that zero is sharp. The strongest peak of energy loss can lie far higher. Over 8 eV ε₁ often grazes zero, so the plasmon can be many eV wide, and another zero could have counted. Its energy hasn't been tested against measurement.", "The remaining notes are on the crystal's structure and ground state.", "r²SCAN puts the magnetic metals Cr, Fe and Co too low in energy beside many of their compounds, so one that has been made can seem unstable, most of all where that element is among its competing phases.", "r²SCAN can give a metal moments that are too large, or that the real one lacks, and can choose the wrong order."], "values": {"unscreened_plasma_energy_of_free_electrons_eV": 2.93, "lowest_plasmon_eV": 15.84, "interband_onset_eV": null, "reflectance_percent": {"450 nm": 49, "550 nm": 48, "633 nm": 45, "650 nm": 44}, "permittivity_at_633_nm": {"ε1": 16, "ε2": 15}, "dip_in_reflectance": {"wavelength_nm": 430, "reflectance_percent": 46}, "interband_ε2": {"0.5 eV": 38, "0.75 eV": 45, "1 eV": 29, "1.25 eV": 12, "1.5 eV": 10, "2 eV": 16, "3 eV": 19, "5 eV": 7.8}, "colour_CIELAB": {"L*": 75, "a*": -2, "b*": -1, "C*": 2}, "sunlight_absorbed_by_an_opaque_piece_percent": 51, "daylight_through_a_10_nm_film_percent": 22, "absorption_of_a_small_sphere_in_water_um2_per_um3": {"400 to 700 nm": 8.8, "700 to 1350 nm": 6.4}, "mean_interband_ε2_from_800_to_2500_nm": 28}, "structure": {"cell": {"a": 5.895}, "sites": [["Cr", "4a", 0, 0, 0], ["Mn", "4c", 0.25, 0.25, 0.25], ["Fe", "4b", 0.5, 0.5, 0.5], ["Ga", "4d", 0.75, 0.75, 0.75]], "relaxed_in": "r²SCAN", "starting_structure": "a calculated one from the Alexandria database"}, "ground_state": {"method": "r²SCAN", "program": "dft", "energy_above_hull_meV_per_atom": 98, "magnetic_order": "ferrimagnetic"}, "notes_on_the_results": {"notes": ["The mean ε₁ first rises through zero at 0.38 eV, but with an ε₂ of 37 that is too damped to count as a plasmon. The lowest zero that is sharp, or has little loss, is the plasmon at 15.84 eV.", "Up to 8 eV, the mean ε₂ of the transitions between bands has local peaks of 46 at 0.7 eV, 23 at 3.4 eV and 7.8 at 6.3 eV. It is already over 1 at 0.3 eV, the lowest energy that is looked at, so no onset is given. A clear window, in which it stays under 1 just above the plasmon, is looked for only where the plasmon lies under 5 eV.", "Between 0.5 and 5 eV, a small sphere of it in water absorbs with its most prominent peak at 1.27 eV, where its cross-section for each volume is 9.7 μm² per μm³ and ε is 1.3 + 12i. By 5 eV that cross-section has risen further, to 69. The sphere's plasmon needs ε₁ near −3.5 and a small ε₂."]}, "run_times": {"this_property": ["r²SCAN single point with independent-particle optics (4 atoms, 16×16×16 k-mesh, 32 empty bands, k·p interpolation between the k-points, spin-polarised): 7.0 min on 4 vCPUs (Intel Xeon)."]}}